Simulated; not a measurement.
{"step": "CH3CH2OH* → CH3CH2O* + H*", "covered_by": "(MeCp)*, 3 in the cell, or 1.9 a nm²", "abbreviations": {"MeCp": "methylcyclopentadienyl, C6H7"}, "face": "Rh(111)", "about": "Part of a network of reactions for the thermal atomic layer deposition of Rh on itself. The slab was cut from the crystal at rev-vdW-DF2's lattice (a = 3.811 Å), and is 6.6 Å thick, with its lowest 50% of atoms held. In rev-vdW-DF2's tests of this slab with Cl, CO and an adatom, a finer k-mesh than the energies' moved an energy of adsorption by up to 0.01 eV (0.6%), a wider cell (where the site was the same) by 0.04 eV (2.1%), and more held layers by 0.06 eV (3.0%), where the percentages are of those energies' mean size. The clean slab has no moment in rev-vdW-DF2, but r²SCAN+rVV10 has a magnetic state that is 3 meV an atom lower, which isn't used.", "method": "Plane-wave PAW DFT in our DFT code. rev-vdW-DF2 made the structures and vibrations, from starts that learned potentials proposed, and r²SCAN+rVV10, optB88-vdW and RPBE are single points on those structures. optB88-vdW is close kin to rev-vdW-DF2, so their agreement shows little. RPBE has no dispersion, so it binds large fragments too weakly, to the slab and to each other. A star marks what is adsorbed. Energies are electronic, with no zero-point energy unless they say so. PET-MAD ran with D3 dispersion. The slab is Rh100, with its lowest 50 atoms held, in a cell of 1.57 nm² by 25 Å, with a dipole correction. Its k-mesh is 2×2 shifted for structures and 3×3 for energies, which are extrapolated from a Gaussian smearing of 0.2 eV. Each energy had a search for lower electronic states. rev-vdW-DF2's also tested for a magnet, and the other methods have spin only where it found one. In a bond or a structure the slab's atoms are marked (s) and the layer's (l), and z is from the slab's highest atom under the layer alone. Atoms count as bonded within 1.22 times the sum of their covalent radii plus 0.1 Å, and hollows of different stacking aren't told apart. Wavenumbers are with the slab held still, so by the reduced mass the stretch of a bond to one of its atoms is too low, by up to about half where that atom is much the lighter. The layer is held still too, so the stretch of a heavy atom's bond to one of its light atoms can be several times too low. The layer's copies are spectators, and whatever the equation names is added to them. Every structure has that same count, which stay whole on the slab but are arranged anew, and its energy is taken against the layer alone, as its own search arranged it, which needn't be the lowest way. What is added can squeeze the spectators into the rest of a small cell, which can cost more than on a wide face at this coverage. Only a metal atom that is added, bare or in a complex, may bond to spectators, and not if one of its ligands is their like. Any other bond to one counts as another species, and so as another step. Whether such a layer would form, or last at a process's temperature, isn't tested here. Each reactant and product is at its lowest found, in a cell of its own with the whole layer.", "the_layer_alone_in_rev-vdW-DF2": {"copies_by_their_bonds": {"C to 1 Rh (×5)": 3}}, "search": "The learned potential PET-MAD began 18 scans and 40 guesses with the bonds half made, tried tops in 64 further arrangements of the spectators, and refined the lowest. DFT tried 3 of its lowest paths, and a lower one may exist. Moves between sites, of the spectators too, are taken to be faster than the step.", "known_errors": ["Against 15 barriers of small molecules on Ru, Rh, Ir and NiAl, derived from measurements (three are those of functionals that match molecular beams, one of them RPBE), the mean absolute error was 0.41 eV (46% of the mean size) in rev-vdW-DF2, 0.50 (55%) in r²SCAN+rVV10, 0.35 (39%) in optB88-vdW and 0.16 (18%) in RPBE. On average rev-vdW-DF2 put the 7 from the gas 0.56 eV (77%) too low, the 5 splittings on the surface 0.29 eV (31%) too low and the 3 recombinations 0.28 eV (22%) too high. In rev-vdW-DF2, 29 differences between them of over 0.2 eV (0.87 on average) were 58% off, and 86% had the right sign. So rev-vdW-DF2 missed our pass mark (0.2 eV and 25%, with differences under 50% off and 85% right in sign). RPBE met it. Trends between faces are barely tested. No measured case had a halogen, a precursor or a large ligand, or was on Mo or a silicide.", "That check is of clean faces. Among spectators only two values were checked, water's binding among O on Ru and CO's barrier to burning among O on Rh (with 0.44 of a layer, against the measured 0.5), and the mean absolute error was 0.18 eV (20% of the mean size) in rev-vdW-DF2, 0.33 (37%) in r²SCAN+rVV10, 0.18 (21%) in optB88-vdW and 0.27 (30%) in RPBE. These are too few for a pass.", "A lower arrangement may exist. A fragment that is no step's reactant has seldom had such a start.", "Of 161 random states and tops on covered faces, a search twice as long from another seed found one lower by over 0.1 eV for 29 (18%), by 1.12 eV at most, and only a higher one for 25. It found one for 1 of the 2 that had none.", "In 14 random cases with no spin in the narrower cells, VASP's r²SCAN+rVV10 gave the saddles' heights over their two ends within 0.008 eV of this program's on average (1.0% of their mean size), and 0.04 eV at worst."], "outcome": "The top is a saddle that was converged on DFT's forces, with a negative curvature along its mode. DFT relaxations from its two sides gave the structures before and after it. Those could stop at 0.05 eV/Å, so either may be a shelf and no true minimum.", "top_above_the_reactants_eV": {"covered": {"rev-vdW-DF2": 0.61, "r²SCAN+rVV10": 0.65, "optB88-vdW": 0.64, "RPBE": 0.71, "range": "0.10 eV, 15% of their mean size (0.04 eV without RPBE)"}, "clean": {"rev-vdW-DF2": 0.8, "r²SCAN+rVV10": 0.84, "optB88-vdW": 0.85, "RPBE": 0.95}}, "top_above_the_free_molecule_eV": {"covered": {"rev-vdW-DF2": -0.02, "r²SCAN+rVV10": -0.13, "optB88-vdW": -0.1, "RPBE": 1.0, "range": "1.13 eV, 362% of their mean size (0.11 eV without RPBE)", "signs": "differ, but only by RPBE's"}, "clean": {"rev-vdW-DF2": 0.05, "r²SCAN+rVV10": -0.1, "optB88-vdW": 0.04, "RPBE": 1.0}}, "top_above_the_products_eV": {"covered": {"rev-vdW-DF2": 0.77, "r²SCAN+rVV10": 0.93, "optB88-vdW": 0.75, "RPBE": 0.48, "range": "0.45 eV, 61% of their mean size (0.18 eV without RPBE)"}, "clean": {"rev-vdW-DF2": 1.04, "r²SCAN+rVV10": 1.19, "optB88-vdW": 1.04, "RPBE": 0.97}}, "reaction_energy_eV": {"covered": {"rev-vdW-DF2": -0.16, "r²SCAN+rVV10": -0.28, "optB88-vdW": -0.11, "RPBE": 0.23, "range": "0.51 eV, 262% of their mean size (0.17 eV without RPBE)", "signs": "differ, but only by RPBE's"}, "clean": {"rev-vdW-DF2": -0.24, "r²SCAN+rVV10": -0.34, "optB88-vdW": -0.19, "RPBE": -0.02}}, "rise_of_the_top_from_the_clean_face_eV": {"rev-vdW-DF2": -0.07, "r²SCAN+rVV10": -0.03, "optB88-vdW": -0.13, "RPBE": 0.0, "range": "0.13 eV, of values near zero (0.10 eV without RPBE)", "signs": "too near zero to tell"}, "rates": {"about": "By transition-state theory, at kT/h over the highest in free energy of the top and the two sides, with no tunnelling, diffusion or count of equivalent paths. Where two fragments meet, a constant is per site, and is to be multiplied by both coverages. The adsorbate's atoms vibrate harmonically on a rigid slab, with imaginary modes and those under 50 cm⁻¹ raised to that, which understates the entropy of what is loosely bound. They leave out the layer's own vibrations and the entropy of its arrangements.", "°C": [200, 300, 400], "forward": {"rev-vdW-DF2_zero_point_change_to_the_top_eV": -0.22, "rev-vdW-DF2_prefactor_over_the_top_at_300_°C_per_s": "1.8e+12", "log10_rate_constant_per_s": {"rev-vdW-DF2": [8.0, 8.8, 9.3], "r²SCAN+rVV10": [7.5, 8.4, 9.0], "optB88-vdW": [7.7, 8.6, 9.2], "RPBE": [7.0, 7.9, 8.6], "range": [1.0, 0.9, 0.7], "range_without_RPBE": [0.5, 0.4, 0.3]}}, "backward": {"rev-vdW-DF2_zero_point_change_to_the_top_eV": -0.1, "rev-vdW-DF2_prefactor_over_the_top_at_300_°C_per_s": "1.1e+13", "log10_rate_constant_per_s": {"rev-vdW-DF2": [5.8, 7.1, 8.1], "r²SCAN+rVV10": [4.0, 5.7, 6.8], "optB88-vdW": [6.1, 7.3, 8.2], "RPBE": [8.9, 9.7, 10.2], "range": [4.9, 4.0, 3.4], "range_without_RPBE": [2.1, 1.6, 1.4]}}, "from_the_gas": {"about": "Of an ideal gas that is trapped at every collision, and then either leaves or takes this step, on 15 sites a nm². It assumes a free way to where the path begins, which may be a ready hole in the layer, so the real chance may be orders of magnitude lower.", "collisions_per_site_and_s_at_10_Pa": [12000.0, 11000.0, 10000.0], "log10_chance_per_collision_if_the_way_in_is_free": {"rev-vdW-DF2": [-2.1, -2.3, -2.4], "r²SCAN+rVV10": [-0.9, -1.3, -1.6], "optB88-vdW": [-1.2, -1.6, -1.9], "RPBE": [-12.9, -11.3, -10.1], "range": [12.0, 10.0, 8.5], "range_without_RPBE": [1.2, 1.0, 0.8]}}}, "in_rev-vdW-DF2": {"apart": {"CH3CH2OH*": "no bond to the slab", "CH3CH2O*": "O to 3 Rh", "H*": "H to 3 Rh"}, "along_the_path": {"before": {"eV_against_the_top_on_the_structures_mesh": -0.61, "parting_O8–H9_Å": 0.99, "bonded": "no bond to the slab"}, "top": {"eV_against_the_top_on_the_structures_mesh": 0.0, "parting_O8–H9_Å": 1.52, "bonded": "O to 1 Rh; H to 1 Rh"}, "after": {"eV_against_the_top_on_the_structures_mesh": -0.52, "parting_O8–H9_Å": 3.27, "bonded": "O to 1 Rh; H to 3 Rh"}}, "at_the_top": {"bonds_to_the_slab_Å": {"O8–Rh(s)": [2.13], "H9–Rh(s)": [1.7]}, "own_bonds_Å": {"C1–H2": 1.11, "C1–H3": 1.1, "C1–H4": 1.1, "C1–C5": 1.52, "C5–H6": 1.11, "C5–H7": 1.12, "C5–O8": 1.41}, "bader_charge_e": -0.34, "bader_charges_e": {"C1": 0.01, "H2": -0.0, "H3": -0.01, "H4": -0.01, "C5": 0.52, "H6": -0.01, "H7": -0.02, "O8": -0.95, "H9": 0.13}, "work_function_eV": {"the_layer_alone": 3.85, "with_it": 3.86}, "wavenumbers_cm-1": "482i 54 74 115 167 217 312 357 430 565 766 858 939 1040 1074 1106 1236 1313 1335 1396 1405 1423 2651 2839 2864 2954 2995", "to_the_nearest_spectators_Å": ["O8–H(l) 2.32", "H9–H(l) 2.55", "H9–H(l) 2.63"], "structure_Å": "C1 0.00 0.00 3.12; H2 0.08 0.64 2.22; H3 -0.86 0.35 3.72; H4 0.92 0.13 3.72; C5 -0.19 -1.45 2.71; H6 -0.30 -2.10 3.61; H7 -1.13 -1.55 2.12; O8 0.91 -1.94 1.97; H9 0.45 -3.12 1.12; Rh(s) 0.98 -1.52 -0.12; Rh(s) -0.34 -3.87 -0.18; H(l) 3.19 -1.73 2.36; H(l) 1.53 -5.00 2.46; H(l) -0.90 -5.00 2.36"}}, "notes": ["CH3CH2OH* is bound differently on the clean face (O to 1 Rh), so the two faces' values are of unlike states.", "Some of the clean face's values are from a cell of another width.", "In RPBE the reactant lies above the free molecule at this structure, so barriers and rates from that state mean little there."], "doubts": ["The barrier to getting through the layer from the gas has no estimate here, and may be what limits this step."], "run_times": ["a search for a fragment's layers with the learned potential PET-MAD (191 atoms): 3,828 s on 16 vCPUs (AMD EPYC).", "anneals by molecular dynamics, and relaxations with a learned potential, and not DFT (139 atoms): 109 s on one shared H100.", "relaxations with a learned potential, and not DFT (139 atoms): 2 s on one shared H100.", "rev-vdW-DF2 relaxation of a slab in our DFT code, 4 runs (139 atoms): 261 to 433 s each on 16 vCPUs (AMD EPYC).", "a run of our DFT code that needed more memory (139 atoms): 1,418 s on 16 vCPUs (AMD EPYC).", "rev-vdW-DF2 single point on a slab in our DFT code, with a search for lower electronic states (139 atoms): 635 s on 32 vCPUs (AMD EPYC).", "a search for a fragment's poses with the learned potential PET-MAD (109 atoms): 846 s on 16 vCPUs (AMD EPYC).", "a search for a step's saddles with the learned potential PET-MAD, 2 runs (109 to 148 atoms): 1,292 to 2,015 s each on 16 vCPUs (AMD EPYC, Intel Xeon).", "a search for a fragment's poses among spectators with the learned potential PET-MAD (148 atoms): 572 s on 16 vCPUs (AMD EPYC).", "rev-vdW-DF2 search for a saddle and its ends in our DFT code, with the learned potential PET-MAD choosing the steps (148 atoms): 5,074 s on 16 vCPUs (Intel Xeon).", "rev-vdW-DF2 single point on a slab in our DFT code, with a search for lower electronic states, 3 runs (139 to 148 atoms): 92 to 1,937 s each on 16 vCPUs (AMD EPYC, Intel Xeon).", "r²SCAN+rVV10 single point on a slab in our DFT code, with a search for lower electronic states, 2 runs (139 to 148 atoms): 371 to 1,041 s each on 16 vCPUs (AMD EPYC, Intel Xeon).", "optB88-vdW single point on a slab in our DFT code, with a search for lower electronic states, 2 runs (139 to 148 atoms): 206 to 456 s each on 16 vCPUs (Intel Xeon).", "RPBE single point on a slab in our DFT code, with a search for lower electronic states, 2 runs (139 to 148 atoms): 117 to 381 s each on 16 vCPUs (AMD EPYC, Intel Xeon).", "rev-vdW-DF2 force constants of an adsorbate by finite differences in our DFT code, 2 runs (148 atoms): 1,053 to 3,508 s each on 16 vCPUs (AMD EPYC, Intel Xeon)."]}